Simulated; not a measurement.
{"formula": "NiIr4Ga3", "space_group": "I4/mmm", "property": "relaxed structure and formation energy", "method": {"name": "r²SCAN", "program": "our DFT code", "known_error": "On magnetic metals in our tests, it missed measured formation enthalpies by 0.08 eV per atom and volumes by 2% on average. Its competing phases and elements may have used any of our builds. Put on one zero, their energies agreed within 0.13 meV per atom in nine of ten, but about one magnetic run in fifty ended in another state."}, "notes": ["A learned potential took the relaxation's first steps, and DFT finished it. No distortion of lower symmetry was looked for, except any that an order of spins or orbitals brings, so the crystal may be unstable against one.", "The values with spin–orbit coupling rest on a further run, with no atom moved and the spins started along c. All the others leave it out. In our tests on six compounds, our DFT code and VASP differed by 0.01 eV per atom on average in the coupling's effect on the formation energy.", "The hull is built from a list of measured and predicted phases of these elements, in the same method. Most of those were relaxed by a learned potential and then loosely by DFT, which in a few left the potential's cell as it was.", "In our tests the cohesive energies of 22 transition metals missed by 0.4 eV per atom on average, and a compound carries its elements' errors in proportion.", "The states at the Fermi level are averaged over about 0.1 eV.", "A label such as Ga1 counts that element's sites, in the structure's order.", "The formation energy is relative to ferromagnetic fcc Ni, fcc Ir and α-Ga.", "Our list of phases has no other structure of this formula, so none was compared.", "r²SCAN can give a metal moments that are too large, or that the real one lacks, and can choose the wrong order."], "caution": "Some of these results are doubtful; see the notes after them.", "values": {"formation_energy_eV_per_atom": -0.343, "energy_above_hull_meV_per_atom": 4, "cohesive_energy_eV_per_atom": 5.55, "band_gap_eV": 0.0, "states_at_fermi_level_per_eV_per_atom": 0.27, "unenhanced_sommerfeld_coefficient_mJ_per_K2_per_mol_of_atoms": 0.63, "density_g_per_cm3": 15.92, "volume_Å3_per_atom": 13.51, "magnetic_order": "ferromagnetic", "kind_of_order_is_decided_in_this_method": false, "net_moment_μB_per_formula_unit": 1.67, "formation_energy_with_spin_orbit_eV_per_atom": -0.319, "band_gap_with_spin_orbit_eV": 0.0, "states_at_fermi_level_with_spin_orbit_per_eV_per_atom": 0.31, "dimensions_of_bonding": 3, "is_polar": false, "nearest_neighbours_Å": {"Ir–Ga": 2.58, "Ni–Ir": 2.6}, "neighbours": {"Ni": "8 Ir at 2.60 Å and 6 Ga (2 at 2.95 and 4 at 3.01 Å)", "Ir": "6 Ga (2 at 2.58, 2 at 2.60 and 2 at 2.63 Å), 2 Ni at 2.60 Å and 6 Ir (1 at 2.99, 1 at 3.00 and 4 at 3.01 Å)", "Ga1": "8 Ir at 2.60 Å, 4 Ni at 3.01 Å and 2 Ga at 3.04 Å", "Ga2": "8 Ir (4 at 2.58 and 4 at 2.63 Å), 1 Ni at 2.95 Å and 5 Ga (4 at 3.01 and 1 at 3.04 Å)"}, "lowest_mixture_of_other_formulas": [{"formula": "NiIr6Ga5", "space_group": "Immm", "share_of_atoms": 0.857, "formation_energy_eV_per_atom": -0.382, "structure_is_from": "Alexandria"}, {"formula": "Ni3Ga", "space_group": "Pm-3m", "share_of_atoms": 0.071, "formation_energy_eV_per_atom": -0.278, "structure_is_from": "the Materials Project"}, {"formula": "Ir", "share_of_atoms": 0.071}], "energy_above_that_mixture_meV_per_atom": 4}, "structure": {"cell": {"a": 4.25, "c": 11.971}, "sites": [["Ni", "2a", 0, 0, 0], ["Ir", "8g", 0, 0.5, 0.1249], ["Ga", "2b", 0, 0, 0.5], ["Ga", "4e", 0, 0, 0.2464]], "relaxed_in": "r²SCAN", "before_relaxation": {"source": "a calculated one from the Alexandria database", "space_group": "I4/mmm", "cell": {"a": 4.288, "c": 12.1}, "sites": [["Ni", "2a", 0, 0, 0], ["Ir", "8g", 0, 0.5, 0.1244], ["Ga", "2b", 0, 0, 0.5], ["Ga", "4e", 0, 0, 0.2459]]}}, "notes_on_the_results": {"notes": ["The relaxed crystal is itself among the listed phases, one from Alexandria.", "The magnetic order is undecided, since an order that lay near or below parallel spins in rougher runs has no final run on this structure.", "A distortion to a lower symmetry shifts atoms by up to 0.02 Å, which is averaged out in the structure that is given.", "Its electrons could fill whole bands, but these overlap the next by at least 1.82 eV."]}, "run_times": {"relaxation_and_ground_state": ["The learned potential PET-OMat, first guess at the structure, which DFT may not use (8 atoms): 10 s on 4 vCPUs (Intel Xeon).", "Our DFT code, r²SCAN single point, 7 runs: from 6 s (8 atoms, 288 k-points, light settings) to 20 s (8 atoms, 864 k-points, spin-polarised) on 4 vCPUs (AMD EPYC), summing to 87 s.", "Our DFT code, r²SCAN single point, 10 runs (spin-polarised): from 12 s (16 atoms, 144 k-points, light settings) to 2.1 min (32 atoms, 144 k-points, light settings) on 16 vCPUs (AMD EPYC), summing to 8.7 min.", "Our DFT code, r²SCAN relaxation, 6 runs (spin-polarised): from 12 s (8 atoms, 400 k-points, 5 steps) to 4.6 min (32 atoms, 108 k-points, 8 steps) on 16 vCPUs (AMD EPYC), summing to 11 min.", "Our DFT code, r²SCAN relaxation, 2 runs (16 atoms, spin-polarised, 5 steps): 2.4 min (196 k-points) and 6.5 min (200 k-points) on 16 vCPUs (AMD EPYC).", "Our DFT code, r²SCAN single point, 3 runs (16 atoms, spin-polarised): from 62 s (384 k-points) to 4.9 min (480 k-points) on 16 vCPUs (AMD EPYC), summing to 7.3 min.", "Our DFT code, r²SCAN single point with band energies (8 atoms, 864 k-points, bands at 524 k-points, spin-polarised): 40 s on 16 vCPUs (AMD EPYC).", "Our DFT code, r²SCAN single point with density of states (8 atoms, 224 k-points, 1,792-point k-mesh for the density of states, spin-polarised): 21 s on 16 vCPUs (AMD EPYC).", "Our DFT code, r²SCAN+SOC single point with density of states (8 atoms, 224 k-points, 1,792-point k-mesh for the density of states): 66 s on 16 vCPUs (AMD EPYC).", "Together these used 10 vCPU-hours."]}}